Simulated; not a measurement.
{"series": "Al adatoms on Co(0001), under strain", "what_changes": "the biaxial strain", "about": "These values are gathered from the members' own records, and the series may have further members that aren't given here. A pair of members is compared in the methods that have both. The methods disagree on it if two put it in opposite orders, each by more than any stated margin, and it's otherwise too close to tell if one is within that margin. Signs are counted likewise. A percentage is null where the mean size is within the margin. Agreement between methods doesn't show that they're right.", "quantities": [{"quantity": "barrier for hopping, in the easiest direction, in eV", "methods_and_checks": [{"for": ["3% of biaxial compression", "1.5% of biaxial compression", "1.5% of biaxial tension", "3% of biaxial tension"], "about": "Plane-wave PAW in the DFT code. Sites and paths were searched on a learned potential that was corrected to each member's first method, and were converged in every semilocal one, while any hybrid's values are single points. A barrier for hopping is the highest saddle on the lowest route that was found from the adatom's lowest site to a copy of it, less that site's energy. On flat faces, mostly of metals, r²SCAN+rVV10's barriers have a median error of 26% against 87 measurements, which misses our mark of 20%. No strained, capped, alloyed or partly covered metal was among them."}, {"for": ["no strain"], "about": "Plane-wave PAW in the DFT code. Sites and paths were searched on a learned potential that was corrected to each member's first method, and were converged in every semilocal one, while any hybrid's values are single points. A barrier for hopping is the highest saddle on the lowest route that was found from the adatom's lowest site to a copy of it, less that site's energy. On flat faces, mostly of metals, r²SCAN+rVV10's barriers have a median error of 26% against 87 measurements, which misses our mark of 20%."}], "members": [{"member": "3% of biaxial compression", "RPBE": 0.035, "r²SCAN+rVV10": 0.14}, {"member": "1.5% of biaxial compression", "RPBE": 0.037, "r²SCAN+rVV10": 0.149}, {"member": "no strain", "RPBE": 0.038, "r²SCAN+rVV10": 0.152}, {"member": "1.5% of biaxial tension", "RPBE": 0.038, "r²SCAN+rVV10": 0.153}, {"member": "3% of biaxial tension", "note": "Its own record lists a doubt.", "RPBE": 0.034, "r²SCAN+rVV10": 0.153}], "agreement": {"margin": 0.02, "r²SCAN+rVV10 against RPBE": {"on_each_member's_sign": {"agree": 5, "disagree": 0}, "on_each_pair's_order": {"agree": 0, "disagree": 0, "too_close_to_tell": 10}, "mean_difference": 0.113, "mean_absolute_difference_as_percent_of_the_mean_size": 310.4, "mean_absolute_difference_in_changes_between_members_as_percent_of_their_mean_size": null}}}, {"quantity": "adsorption energy, in eV", "methods_and_checks": ["Plane-wave PAW in the DFT code. Sites and paths were searched on a learned potential that was corrected to each member's first method, and were converged in every semilocal one, while any hybrid's values are single points. An adsorption energy is from the clean slab and the free atom, and is negative where the atom binds. Against 26 measured adsorption energies of metal atoms, nearly all on metals, r²SCAN+rVV10's median error is 26% (0.53 eV; always guessing the measured median gives 15%), and it binds too strongly in 21. That misses our mark of 10%."], "members": [{"member": "3% of biaxial compression", "RPBE": -3.026, "r²SCAN+rVV10": -3.841}, {"member": "1.5% of biaxial compression", "RPBE": -3.083, "r²SCAN+rVV10": -3.893}, {"member": "no strain", "RPBE": -3.124, "r²SCAN+rVV10": -3.92}, {"member": "1.5% of biaxial tension", "RPBE": -3.151, "r²SCAN+rVV10": -3.924}, {"member": "3% of biaxial tension", "note": "Its own record lists a doubt.", "RPBE": -3.175, "r²SCAN+rVV10": -3.912}], "agreement": {"margin": 0.02, "r²SCAN+rVV10 against RPBE": {"on_each_member's_sign": {"agree": 5, "disagree": 0}, "on_each_pair's_order": {"agree": 6, "disagree": 0, "too_close_to_tell": 4}, "mean_difference": -0.786, "mean_absolute_difference_as_percent_of_the_mean_size": 25.3, "mean_absolute_difference_in_changes_between_members_as_percent_of_their_mean_size": 52.7}}}]}